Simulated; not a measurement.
{"pair": "Ne–Kr", "atomic_numbers": [10, 36], "series": ["Short-range repulsion between Ne and another atom", "Short-range repulsion between Kr and another atom"], "about": "The energy of two neutral atoms as they're pushed together, over that of the separate atoms in the same method. It sets how an ion scatters and slows in plasma etching, sputtering and implantation. Each value is that of the lowest electronic state found with the nuclei at rest. A real collision can be too fast to stay in that state, and can eject electrons, and in a solid the neighbours change the last few eV.", "method": "All-electron calculations in PySCF, spin-unrestricted, with scalar relativity (spin-free X2C), Gaussian nuclei, density fitting and no spin–orbit coupling. The basis is Dyall's uncontracted all-electron triple-zeta one, to which we added even-tempered diffuse functions, and d and f functions in its gaps. It has no counterpoise correction. Of the functionals, r²SCAN is the main one, and only ωB97M-V has a term for dispersion.", "search": "At each distance r²SCAN searched the spins and the numbers of filled σ, π, δ and φ orbitals, in the like double-zeta basis, with real orbitals and the symmetry C2v. It moved one electron at a time, tried the neighbouring distances' configurations and orbitals, and tried opposite spins on the two atoms. The other methods ranked up to twelve of its configurations within 2 eV of its lowest, in that basis. Its own lowest few and each of theirs were then run in the triple-zeta basis, where each method gives its lowest. They all start from r²SCAN's orbitals, so they can miss a state that it puts higher or lacks, as where Hartree–Fock would part the two spins further, or slide into another of the same symmetry. No solution's stability was tested, so one may be a saddle point, and too high. For each free atom, up to eight within 2 eV were run in every method. A d-block atom was also run from every high-spin filling of its s and d orbitals, and of their hybrids. Under about 100 eV, Hartree–Fock then made a like search of its own for the pair, and gives the lower of its two results. MP2 and CCSD(T) weren't run on that search's states.", "correlated_methods": "CCSD(T) is unrestricted MP2 in the triple-zeta basis, plus the difference between CCSD(T) and MP2 in the double-zeta one, without its highest empty orbitals. For the pair it's the lowest over the configurations that are lowest in r²SCAN, ωB97M-V or MP2. A run with an amplitude over 0.6 has broken down, and isn't counted, for the pair or for an atom. CCSD(T) also needs the same Hartree–Fock determinant in both bases. So under 100 eV it isn't given where a jump in the difference between their MP2 correlation energies suggests otherwise, as at about 0.2% of points. MP2 and CCSD(T) correlate the outer 36 of the 46 electrons, and are given only at distances where a gap still lies between those and the rest. In MP2 tests of four heavy pairs that freeze shallow shells, that raised the repulsion by up to 4% at 20 to 110 eV, and by up to 16% at a few eV.", "formulas": "ZBL, Kr–C and Molière aren't calculations of this pair. They're the general screened Coulomb formulas that simulators of sputtering and implantation use, with the last two on Firsov's screening length, as in SDTrimSP's manual (Mutzke et al., report IPP 2019-02).", "numerical_checks": "A sample of 89 pairs was searched again, about twice as widely. Atoms with open d shells are the hardest to search, and there is one such atom in 39 of those pairs, and two in 14. Of the sample's 1845 distances, the second search was over 0.05 eV lower at 5 (at worst by 0.08 eV, for Mg–La at 2.2 Å, or 4% of its energy of 2.11 eV), and the first at 4 (at worst by 0.12 eV, for Br–Zr at 2 Å, or 7.1% of its energy of -1.67 eV). At 24 test geometries of 12 pairs, a much finer grid, exact integrals on the same density, and dropping fewer nearly dependent functions each moved r²SCAN's repulsion by at most 0.004 eV, and at most 0.7%.", "lab_check": "Pairs of noble gases missed our check against 26 curves of 14 pairs, which were fitted to the scattering of fast beams between 1954 and 1974, and mostly come from one review (Leonas, Sov. Phys. Usp. 15, 266 (1973)). At the middles of those curves, from 0.4 to 78 eV, r²SCAN's closest approach is off by a mean 5.4% (the mark was 5%, the signed mean is +3.7% and the worst 13%), CCSD(T)'s by 5.4% and the ZBL formula's by 9.7%. In its changes between pairs, of a mean 0.61 Å, r²SCAN is off by 21% (the mark was a third), with the right sign in 219 of the 222 over 0.1 Å.", "free_atoms_in_r²SCAN": {"Ne": {"spin": 0, "highest_filled_level_eV": -13.97}, "Kr": {"spin": 0, "highest_filled_level_eV": -9.65}}, "energies_eV": [{"distance_Å": 0.15, "r²SCAN": 11869.6, "LDA": 11856.5, "PBE0": 11866.7, "ωB97M-V": 11870.5, "Hartree–Fock": 11872.6, "MP2": 11868.8, "CCSD(T)": 11869.1, "ZBL": 11962.4, "Kr–C": 11962.8, "Molière": 11478.2}, {"distance_Å": 0.2, "r²SCAN": 6944.6, "LDA": 6932.0, "PBE0": 6942.1, "ωB97M-V": 6945.8, "Hartree–Fock": 6949.1, "MP2": 6944.8, "CCSD(T)": 6945.0, "ZBL": 6870.3, "Kr–C": 6919.7, "Molière": 6691.0}, {"distance_Å": 0.25, "r²SCAN": 4402.9, "LDA": 4392.2, "PBE0": 4401.5, "ωB97M-V": 4404.5, "Hartree–Fock": 4410.4, "MP2": 4405.1, "CCSD(T)": 4405.5, "ZBL": 4285.5, "Kr–C": 4365.7, "Molière": 4291.4}, {"distance_Å": 0.3, "r²SCAN": 2894.4, "LDA": 2885.7, "PBE0": 2893.2, "ωB97M-V": 2895.6, "Hartree–Fock": 2900.3, "MP2": 2895.4, "CCSD(T)": 2895.7, "ZBL": 2826.0, "Kr–C": 2913.4, "Molière": 2936.6}, {"distance_Å": 0.35, "r²SCAN": 1971.2, "LDA": 1963.1, "PBE0": 1969.7, "ωB97M-V": 1971.4, "Hartree–Fock": 1975.4, "MP2": 1971.1, "CCSD(T)": 1971.2, "ZBL": 1941.6, "Kr–C": 2022.6, "Molière": 2103.8}, {"distance_Å": 0.4, "r²SCAN": 1388.4, "LDA": 1381.3, "PBE0": 1387.0, "ωB97M-V": 1388.5, "Hartree–Fock": 1391.5, "MP2": 1388.2, "CCSD(T)": 1388.1, "ZBL": 1377.5, "Kr–C": 1446.6, "Molière": 1558.0}, {"distance_Å": 0.45, "r²SCAN": 1010.2, "LDA": 1003.9, "PBE0": 1009.0, "ωB97M-V": 1010.3, "Hartree–Fock": 1012.9, "MP2": 1010.0, "CCSD(T)": 1010.0, "ZBL": 1002.9, "Kr–C": 1059.4, "Molière": 1182.5}, {"distance_Å": 0.5, "r²SCAN": 756.5, "LDA": 750.7, "PBE0": 755.4, "ωB97M-V": 756.6, "Hartree–Fock": 759.1, "MP2": 756.3, "CCSD(T)": 756.4, "ZBL": 746.0, "Kr–C": 791.1, "Molière": 914.1}, {"distance_Å": 0.6, "r²SCAN": 446.0, "LDA": 441.4, "PBE0": 445.3, "ωB97M-V": 446.2, "Hartree–Fock": 448.9, "MP2": 446.0, "CCSD(T)": 446.3, "ZBL": 434.2, "Kr–C": 462.3, "Molière": 568.0}, {"distance_Å": 0.7, "r²SCAN": 264.8, "LDA": 261.4, "PBE0": 264.3, "ωB97M-V": 265.0, "Hartree–Fock": 266.6, "MP2": 264.7, "CCSD(T)": 264.8, "ZBL": 266.1, "Kr–C": 283.9, "Molière": 365.7}, {"distance_Å": 0.8, "r²SCAN": 159.1, "LDA": 156.5, "PBE0": 158.7, "ωB97M-V": 159.2, "Hartree–Fock": 160.2, "MP2": 158.9, "CCSD(T)": 159.0, "ZBL": 169.5, "Kr–C": 181.1, "Molière": 241.2}, {"distance_Å": 0.9, "r²SCAN": 99.12, "LDA": 96.98, "PBE0": 98.82, "ωB97M-V": 99.2, "Hartree–Fock": 100.0, "MP2": 99.01, "CCSD(T)": 99.06, "ZBL": 111.2, "Kr–C": 119.0, "Molière": 161.8}, {"distance_Å": 1.0, "r²SCAN": 64.75, "LDA": 62.89, "PBE0": 64.49, "ωB97M-V": 64.78, "Hartree–Fock": 65.61, "MP2": 64.71, "CCSD(T)": 64.76, "ZBL": 74.7, "Kr–C": 80.06, "Molière": 110.0}, {"distance_Å": 1.1, "r²SCAN": 44.44, "LDA": 42.79, "PBE0": 44.2, "ωB97M-V": 44.43, "Hartree–Fock": 45.35, "MP2": 44.47, "CCSD(T)": 44.52, "ZBL": 51.2, "Kr–C": 54.85, "Molière": 75.5}, {"distance_Å": 1.2, "r²SCAN": 31.81, "LDA": 30.32, "PBE0": 31.58, "ωB97M-V": 31.76, "Hartree–Fock": 32.76, "MP2": 31.89, "CCSD(T)": 31.94, "ZBL": 35.7, "Kr–C": 38.13, "Molière": 52.28}, {"distance_Å": 1.3, "r²SCAN": 23.32, "LDA": 21.99, "PBE0": 23.11, "ωB97M-V": 23.25, "Hartree–Fock": 24.27, "MP2": 23.42, "CCSD(T)": 23.48, "ZBL": 25.27, "Kr–C": 26.82, "Molière": 36.46}, {"distance_Å": 1.4, "r²SCAN": 17.14, "LDA": 15.99, "PBE0": 16.97, "ωB97M-V": 17.08, "Hartree–Fock": 18.04, "MP2": 17.23, "CCSD(T)": 17.31, "ZBL": 18.14, "Kr–C": 19.04, "Molière": 25.58}, {"distance_Å": 1.5, "r²SCAN": 12.49, "LDA": 11.5, "PBE0": 12.35, "ωB97M-V": 12.43, "Hartree–Fock": 13.27, "MP2": 12.54, "CCSD(T)": 12.62, "ZBL": 13.19, "Kr–C": 13.61, "Molière": 18.04}, {"distance_Å": 1.6, "r²SCAN": 8.98, "LDA": 8.149, "PBE0": 8.874, "ωB97M-V": 8.94, "Hartree–Fock": 9.642, "MP2": 9.01, "CCSD(T)": 9.081, "ZBL": 9.71, "Kr–C": 9.799, "Molière": 12.77}, {"distance_Å": 1.8, "r²SCAN": 4.496, "LDA": 3.923, "PBE0": 4.447, "ωB97M-V": 4.476, "Hartree–Fock": 4.936, "MP2": 4.502, "CCSD(T)": 4.552, "ZBL": 5.431, "Kr–C": 5.151, "Molière": 6.481}, {"distance_Å": 2.0, "r²SCAN": 2.174, "LDA": 1.79, "PBE0": 2.162, "ωB97M-V": 2.165, "Hartree–Fock": 2.462, "MP2": 2.177, "CCSD(T)": 2.211, "ZBL": 3.154, "Kr–C": 2.749, "Molière": 3.329}, {"distance_Å": 2.2, "r²SCAN": 1.018, "LDA": 0.765, "PBE0": 1.026, "ωB97M-V": 1.014, "Hartree–Fock": 1.208, "MP2": 1.024, "CCSD(T)": 1.047, "ZBL": 1.891, "Kr–C": 1.484, "Molière": 1.728}, {"distance_Å": 2.4, "r²SCAN": 0.459, "LDA": 0.293, "PBE0": 0.474, "ωB97M-V": 0.457, "Hartree–Fock": 0.587, "MP2": 0.466, "CCSD(T)": 0.484, "ZBL": 1.164, "Kr–C": 0.809, "Molière": 0.904}, {"distance_Å": 2.6, "r²SCAN": 0.195, "LDA": 0.088, "PBE0": 0.212, "ωB97M-V": 0.195, "Hartree–Fock": 0.283, "MP2": 0.203, "CCSD(T)": 0.218, "ZBL": 0.732, "Kr–C": 0.444, "Molière": 0.476}, {"distance_Å": 2.8, "r²SCAN": 0.075, "LDA": 0.007, "PBE0": 0.09, "ωB97M-V": 0.076, "Hartree–Fock": 0.135, "MP2": 0.082, "CCSD(T)": 0.095, "ZBL": 0.468, "Kr–C": 0.245, "Molière": 0.252}, {"distance_Å": 3.0, "r²SCAN": 0.023, "LDA": -0.02, "PBE0": 0.034, "ωB97M-V": 0.025, "Hartree–Fock": 0.064, "MP2": 0.029, "CCSD(T)": 0.041, "ZBL": 0.303, "Kr–C": 0.136, "Molière": 0.134}], "closest_approach": {"about": "The turning point of a head-on collision with that energy in the centre-of-mass frame, by interpolating each method's energies.", "values": [{"energy_eV": 1, "distance_Å": {"r²SCAN": 2.205, "LDA": 2.139, "PBE0": 2.207, "ωB97M-V": 2.204, "Hartree–Fock": 2.253, "MP2": 2.206, "CCSD(T)": 2.212, "ZBL": 2.464, "Kr–C": 2.33, "Molière": 2.369}, "formulas'_errors_in_%_of_r²SCAN's_distance": {"ZBL": 11.8, "Kr–C": 5.7, "Molière": 7.4}, "of_the_methods_but_Hartree–Fock": {"spread_in_%_of_r²SCAN's_distance": 3.3, "against_ZBL": "all stop the atoms closer together"}}, {"energy_eV": 3, "distance_Å": {"r²SCAN": 1.912, "LDA": 1.87, "PBE0": 1.91, "ωB97M-V": 1.911, "Hartree–Fock": 1.944, "MP2": 1.913, "CCSD(T)": 1.916, "ZBL": 2.019, "Kr–C": 1.972, "Molière": 2.032}, "formulas'_errors_in_%_of_r²SCAN's_distance": {"ZBL": 5.6, "Kr–C": 3.1, "Molière": 6.2}, "of_the_methods_but_Hartree–Fock": {"spread_in_%_of_r²SCAN's_distance": 2.4, "against_ZBL": "all stop the atoms closer together"}}, {"energy_eV": 10, "distance_Å": {"r²SCAN": 1.568, "LDA": 1.541, "PBE0": 1.564, "ωB97M-V": 1.567, "Hartree–Fock": 1.589, "MP2": 1.569, "CCSD(T)": 1.571, "ZBL": 1.59, "Kr–C": 1.594, "Molière": 1.672}, "formulas'_errors_in_%_of_r²SCAN's_distance": {"ZBL": 1.4, "Kr–C": 1.6, "Molière": 6.6}, "of_the_methods_but_Hartree–Fock": {"spread_in_%_of_r²SCAN's_distance": 1.9, "against_ZBL": "all stop the atoms closer together"}}, {"energy_eV": 30, "distance_Å": {"r²SCAN": 1.218, "LDA": 1.203, "PBE0": 1.216, "ωB97M-V": 1.218, "Hartree–Fock": 1.229, "MP2": 1.219, "CCSD(T)": 1.22, "ZBL": 1.25, "Kr–C": 1.268, "Molière": 1.355}, "formulas'_errors_in_%_of_r²SCAN's_distance": {"ZBL": 2.6, "Kr–C": 4.1, "Molière": 11.2}, "of_the_methods_but_Hartree–Fock": {"spread_in_%_of_r²SCAN's_distance": 1.4, "against_ZBL": "all stop the atoms closer together"}}, {"energy_eV": 100, "distance_Å": {"r²SCAN": 0.898, "LDA": 0.893, "PBE0": 0.897, "ωB97M-V": 0.898, "Hartree–Fock": 0.9, "MP2": 0.898, "CCSD(T)": 0.898, "ZBL": 0.926, "Kr–C": 0.943, "Molière": 1.025}, "formulas'_errors_in_%_of_r²SCAN's_distance": {"ZBL": 3.1, "Kr–C": 5.0, "Molière": 14.1}, "of_the_methods_but_Hartree–Fock": {"spread_in_%_of_r²SCAN's_distance": 0.5, "against_ZBL": "all stop the atoms closer together"}}, {"energy_eV": 300, "distance_Å": {"r²SCAN": 0.676, "LDA": 0.674, "PBE0": 0.676, "ωB97M-V": 0.676, "Hartree–Fock": 0.677, "MP2": 0.676, "CCSD(T)": 0.676, "ZBL": 0.675, "Kr–C": 0.688, "Molière": 0.747}, "formulas'_errors_in_%_of_r²SCAN's_distance": {"ZBL": -0.2, "Kr–C": 1.8, "Molière": 10.5}, "of_the_methods_but_Hartree–Fock": {"spread_in_%_of_r²SCAN's_distance": 0.4, "against_ZBL": "they disagree on the sign"}}, {"energy_eV": 1000, "distance_Å": {"r²SCAN": 0.4517, "LDA": 0.4506, "PBE0": 0.4515, "ωB97M-V": 0.4517, "Hartree–Fock": 0.4521, "MP2": 0.4517, "CCSD(T)": 0.4516, "ZBL": 0.4505, "Kr–C": 0.4596, "Molière": 0.4822}, "formulas'_errors_in_%_of_r²SCAN's_distance": {"ZBL": -0.3, "Kr–C": 1.8, "Molière": 6.8}, "of_the_methods_but_Hartree–Fock": {"spread_in_%_of_r²SCAN's_distance": 0.2, "against_ZBL": "all stop the atoms farther apart"}}, {"energy_eV": 3000, "distance_Å": {"r²SCAN": 0.2955, "LDA": 0.2952, "PBE0": 0.2955, "ωB97M-V": 0.2956, "Hartree–Fock": 0.2958, "MP2": 0.2956, "CCSD(T)": 0.2956, "ZBL": 0.2925, "Kr–C": 0.2962, "Molière": 0.297}, "formulas'_errors_in_%_of_r²SCAN's_distance": {"ZBL": -1.0, "Kr–C": 0.2, "Molière": 0.5}, "of_the_methods_but_Hartree–Fock": {"spread_in_%_of_r²SCAN's_distance": 0.1, "against_ZBL": "all stop the atoms farther apart"}}]}, "momentum_transfer_cross_section": {"about": "The classical scattering integral of 1 − cos θ over the impact area, at that energy in the centre-of-mass frame, by our own quadrature. A calculated curve counts only where it's positive, so the pair's attraction is left out. The nuclear stopping is the energy that the moving atom loses to one at rest, integrated over the impact area, and so is that area times half its loss in a head-on collision. It's for the elements' mean masses, and leaves out electronic stopping.", "values": [{"energy_eV": 100, "area_Å²": {"r²SCAN": 3.06, "LDA": 3.01, "PBE0": 3.05, "ωB97M-V": 3.06, "Hartree–Fock": 3.08, "MP2": 3.06, "CCSD(T)": 3.06, "ZBL": 3.26, "Kr–C": 3.38, "Molière": 3.95}, "formulas'_errors_in_%_of_r²SCAN's_area": {"ZBL": 6.6, "Kr–C": 10.6, "Molière": 29.4}, "nuclear_stopping": {"Ne on Kr": {"energy_in_the_laboratory_eV": 124, "eV_Å²": {"r²SCAN": 119.0, "ZBL": 126.0}}, "Kr on Ne": {"energy_in_the_laboratory_eV": 515, "eV_Å²": {"r²SCAN": 493.0, "ZBL": 525.0}}}}, {"energy_eV": 300, "area_Å²": {"r²SCAN": 1.75, "LDA": 1.73, "PBE0": 1.74, "ωB97M-V": 1.75, "Hartree–Fock": 1.75, "MP2": 1.75, "CCSD(T)": 1.75, "ZBL": 1.8, "Kr–C": 1.87, "Molière": 2.22}, "formulas'_errors_in_%_of_r²SCAN's_area": {"ZBL": 2.8, "Kr–C": 7.0, "Molière": 27.0}, "nuclear_stopping": {"Ne on Kr": {"energy_in_the_laboratory_eV": 372, "eV_Å²": {"r²SCAN": 203.0, "ZBL": 209.0}}, "Kr on Ne": {"energy_in_the_laboratory_eV": 1546, "eV_Å²": {"r²SCAN": 844.0, "ZBL": 868.0}}}}, {"energy_eV": 1000, "area_Å²": {"r²SCAN": 0.852, "LDA": 0.847, "PBE0": 0.851, "ωB97M-V": 0.852, "Hartree–Fock": 0.854, "MP2": 0.851, "CCSD(T)": 0.852, "ZBL": 0.842, "Kr–C": 0.877, "Molière": 1.0}, "formulas'_errors_in_%_of_r²SCAN's_area": {"ZBL": -1.2, "Kr–C": 3.0, "Molière": 17.8}, "nuclear_stopping": {"Ne on Kr": {"energy_in_the_laboratory_eV": 1241, "eV_Å²": {"r²SCAN": 331.0, "ZBL": 327.0}}, "Kr on Ne": {"energy_in_the_laboratory_eV": 5153, "eV_Å²": {"r²SCAN": 1370.0, "ZBL": 1360.0}}}}, {"energy_eV": 3000, "area_Å²": {"r²SCAN": 0.382, "LDA": 0.381, "PBE0": 0.382, "ωB97M-V": 0.382, "Hartree–Fock": 0.383, "MP2": 0.382, "CCSD(T)": 0.382, "ZBL": 0.377, "Kr–C": 0.39, "Molière": 0.412}, "formulas'_errors_in_%_of_r²SCAN's_area": {"ZBL": -1.3, "Kr–C": 2.1, "Molière": 7.7}, "nuclear_stopping": {"Ne on Kr": {"energy_in_the_laboratory_eV": 3722, "eV_Å²": {"r²SCAN": 445.0, "ZBL": 439.0}}, "Kr on Ne": {"energy_in_the_laboratory_eV": 15458, "eV_Å²": {"r²SCAN": 1850.0, "ZBL": 1820.0}}}}]}, "electronic_states": {"about": "In r²SCAN. The screening is the energy as a share of the bare nuclei's repulsion. The spin is the excess of electrons with one spin over those with the other, or 2S. Where S² is well over S(S + 1), the determinant mixes several spin states, and its spin needn't be the true ground state's. Other methods' spins are given where their lowest configuration's differs. A dipole is positive if the second atom's end is. The next configuration's energy is over the lowest's, and is given only where one that was run lies within 1 eV. It has to differ in its numbers of σ, π, δ or φ electrons, or of doubly filled orbitals.", "values": [{"distance_Å": 0.15, "screening": 0.343, "electrons": "19 σ, 20 π, 7 δ", "spin": 2, "S²": 2.0, "highest_filled_level_eV": -4.19, "dipole_D": 0.54, "starts_tried": 13}, {"distance_Å": 0.2, "screening": 0.268, "electrons": "19 σ, 20 π, 7 δ", "spin": 2, "S²": 2.0, "highest_filled_level_eV": -4.07, "dipole_D": 0.26, "starts_tried": 21}, {"distance_Å": 0.25, "screening": 0.212, "electrons": "21 σ, 20 π, 5 δ", "spin": 2, "S²": 2.0, "highest_filled_level_eV": -4.07, "dipole_D": -0.55, "starts_tried": 18}, {"distance_Å": 0.3, "screening": 0.168, "electrons": "21 σ, 20 π, 5 δ", "spin": 2, "S²": 2.0, "highest_filled_level_eV": -3.24, "dipole_D": -0.09, "spin_in_other_methods": {"MP2": 0, "CCSD(T)": 0}, "next_configuration_eV": 0.65, "starts_tried": 17}, {"distance_Å": 0.35, "screening": 0.133, "electrons": "22 σ, 20 π, 4 δ", "spin": 0, "S²": 0.0, "highest_filled_level_eV": -3.94, "dipole_D": 1.85, "next_configuration_eV": 0.4, "starts_tried": 12}, {"distance_Å": 0.4, "screening": 0.107, "electrons": "22 σ, 20 π, 4 δ", "spin": 0, "S²": 0.0, "highest_filled_level_eV": -4.22, "dipole_D": 2.31, "starts_tried": 9}, {"distance_Å": 0.45, "screening": 0.0877, "electrons": "22 σ, 20 π, 4 δ", "spin": 0, "S²": 0.0, "highest_filled_level_eV": -4.54, "dipole_D": 2.75, "starts_tried": 9}, {"distance_Å": 0.5, "screening": 0.073, "electrons": "22 σ, 20 π, 4 δ", "spin": 0, "S²": 0.0, "highest_filled_level_eV": -4.6, "dipole_D": 3.01, "starts_tried": 9}, {"distance_Å": 0.6, "screening": 0.0516, "electrons": "22 σ, 20 π, 4 δ", "spin": 0, "S²": 0.0, "highest_filled_level_eV": -4.29, "dipole_D": 2.86, "starts_tried": 9}, {"distance_Å": 0.7, "screening": 0.0358, "electrons": "22 σ, 20 π, 4 δ", "spin": 0, "S²": 0.0, "highest_filled_level_eV": -4.05, "dipole_D": 1.87, "starts_tried": 7}, {"distance_Å": 0.8, "screening": 0.0246, "electrons": "22 σ, 20 π, 4 δ", "spin": 0, "S²": 0.0, "highest_filled_level_eV": -3.91, "dipole_D": 0.83, "starts_tried": 8}, {"distance_Å": 0.9, "screening": 0.0172, "electrons": "22 σ, 20 π, 4 δ", "spin": 0, "S²": 0.0, "highest_filled_level_eV": -3.8, "dipole_D": 0.12, "starts_tried": 8}, {"distance_Å": 1.0, "screening": 0.0125, "electrons": "22 σ, 20 π, 4 δ", "spin": 0, "S²": 0.0, "highest_filled_level_eV": -3.69, "dipole_D": -0.39, "starts_tried": 8}, {"distance_Å": 1.1, "screening": 0.00943, "electrons": "22 σ, 20 π, 4 δ", "spin": 0, "S²": 0.0, "highest_filled_level_eV": -3.62, "dipole_D": -0.94, "starts_tried": 8}, {"distance_Å": 1.2, "screening": 0.00736, "electrons": "22 σ, 20 π, 4 δ", "spin": 0, "S²": 0.0, "highest_filled_level_eV": -3.59, "dipole_D": -1.63, "starts_tried": 6}, {"distance_Å": 1.3, "screening": 0.00585, "electrons": "22 σ, 20 π, 4 δ", "spin": 0, "S²": 0.0, "highest_filled_level_eV": -3.67, "dipole_D": -2.36, "starts_tried": 5}, {"distance_Å": 1.4, "screening": 0.00463, "electrons": "22 σ, 20 π, 4 δ", "spin": 0, "S²": 0.0, "highest_filled_level_eV": -4.0, "dipole_D": -2.75, "starts_tried": 5}, {"distance_Å": 1.5, "screening": 0.00361, "electrons": "22 σ, 20 π, 4 δ", "spin": 0, "S²": 0.0, "highest_filled_level_eV": -4.64, "dipole_D": -2.59, "starts_tried": 5}, {"distance_Å": 1.6, "screening": 0.00277, "electrons": "22 σ, 20 π, 4 δ", "spin": 0, "S²": 0.0, "highest_filled_level_eV": -5.43, "dipole_D": -2.19, "starts_tried": 5}, {"distance_Å": 1.8, "screening": 0.00156, "electrons": "22 σ, 20 π, 4 δ", "spin": 0, "S²": 0.0, "highest_filled_level_eV": -6.92, "dipole_D": -1.4, "starts_tried": 5}, {"distance_Å": 2.0, "screening": 0.000839, "electrons": "22 σ, 20 π, 4 δ", "spin": 0, "S²": 0.0, "highest_filled_level_eV": -8.02, "dipole_D": -0.85, "starts_tried": 5}, {"distance_Å": 2.2, "screening": 0.000432, "electrons": "22 σ, 20 π, 4 δ", "spin": 0, "S²": 0.0, "highest_filled_level_eV": -8.72, "dipole_D": -0.51, "starts_tried": 5}, {"distance_Å": 2.4, "screening": 0.000212, "electrons": "22 σ, 20 π, 4 δ", "spin": 0, "S²": 0.0, "highest_filled_level_eV": -9.14, "dipole_D": -0.3, "starts_tried": 5}, {"distance_Å": 2.6, "screening": 9.78e-05, "electrons": "22 σ, 20 π, 4 δ", "spin": 0, "S²": 0.0, "highest_filled_level_eV": -9.38, "dipole_D": -0.17, "starts_tried": 5}, {"distance_Å": 2.8, "screening": 4.05e-05, "electrons": "22 σ, 20 π, 4 δ", "spin": 0, "S²": 0.0, "highest_filled_level_eV": -9.51, "dipole_D": -0.1, "starts_tried": 5}, {"distance_Å": 3.0, "screening": 1.32e-05, "electrons": "22 σ, 20 π, 4 δ", "spin": 0, "S²": 0.0, "highest_filled_level_eV": -9.58, "dipole_D": -0.05, "starts_tried": 5}]}, "convergence_with_the_basis": [{"distance_Å": 0.3, "r²SCAN_eV": {"double_zeta": 2918.7, "triple_zeta": 2894.4, "quadruple_zeta": 2892.8}, "triple_over_quadruple_in_%": 0.1}, {"distance_Å": 0.7, "r²SCAN_eV": {"double_zeta": 266.8, "triple_zeta": 264.8, "quadruple_zeta": 264.6}, "triple_over_quadruple_in_%": 0.1}, {"distance_Å": 1.2, "r²SCAN_eV": {"double_zeta": 32.15, "triple_zeta": 31.81, "quadruple_zeta": 31.74}, "triple_over_quadruple_in_%": 0.2}, {"distance_Å": 2.0, "r²SCAN_eV": {"double_zeta": 2.166, "triple_zeta": 2.174, "quadruple_zeta": 2.17}, "triple_over_quadruple_in_%": 0.2}], "against_VASP": {"about": "How close VASP's PAW files can come. These are other runs than those above: r²SCAN without spin and with Fermi smearing of 0.3 eV, for the pair and its atoms, so that both codes treat spin and occupations alike. The values are free energies. VASP had its PBE-made files, a cubic box of 11 Å and the stated cutoff. Its error is against PySCF with all electrons, and includes those of its frozen cores, its overlapping spheres, its cutoff and its box, and that of PySCF's basis. The box's reached 3.5% in tests with Cs, at 3 eV. VASP's error is given as a percentage only where the all-electron repulsion is over 3 eV. A null is a run that didn't converge or finish, as VASP's may not where its spheres overlap far.", "values": [{"distance_Å": 0.8, "all_electrons_eV": 159.1, "VASP_eV": {"Ne and Kr at 400 eV": 165.2, "Ne_GW and Kr_GW at 900 eV": 134.8}, "error_in_%": {"Ne and Kr at 400 eV": 3.8, "Ne_GW and Kr_GW at 900 eV": -15.3}}, {"distance_Å": 0.9, "all_electrons_eV": 99.11, "VASP_eV": {"Ne and Kr at 400 eV": 108.1, "Ne_GW and Kr_GW at 900 eV": 83.81}, "error_in_%": {"Ne and Kr at 400 eV": 9.1, "Ne_GW and Kr_GW at 900 eV": -15.4}}, {"distance_Å": 1.0, "all_electrons_eV": 64.74, "VASP_eV": {"Ne and Kr at 400 eV": 72.33, "Ne_GW and Kr_GW at 900 eV": 55.78}, "error_in_%": {"Ne and Kr at 400 eV": 11.7, "Ne_GW and Kr_GW at 900 eV": -13.8}}, {"distance_Å": 1.1, "all_electrons_eV": 44.44, "VASP_eV": {"Ne and Kr at 400 eV": 49.66, "Ne_GW and Kr_GW at 900 eV": 40.01}, "error_in_%": {"Ne and Kr at 400 eV": 11.8, "Ne_GW and Kr_GW at 900 eV": -10.0}}, {"distance_Å": 1.2, "all_electrons_eV": 31.8, "VASP_eV": {"Ne and Kr at 400 eV": 34.98, "Ne_GW and Kr_GW at 900 eV": 30.18}, "error_in_%": {"Ne and Kr at 400 eV": 10.0, "Ne_GW and Kr_GW at 900 eV": -5.1}}, {"distance_Å": 1.3, "all_electrons_eV": 23.31, "VASP_eV": {"Ne and Kr at 400 eV": 25.07, "Ne_GW and Kr_GW at 900 eV": 23.1}, "error_in_%": {"Ne and Kr at 400 eV": 7.5, "Ne_GW and Kr_GW at 900 eV": -0.9}}, {"distance_Å": 1.4, "all_electrons_eV": 17.14, "VASP_eV": {"Ne and Kr at 400 eV": 18.05, "Ne_GW and Kr_GW at 900 eV": 17.43}, "error_in_%": {"Ne and Kr at 400 eV": 5.3, "Ne_GW and Kr_GW at 900 eV": 1.7}}, {"distance_Å": 1.5, "all_electrons_eV": 12.48, "VASP_eV": {"Ne and Kr at 400 eV": 12.95, "Ne_GW and Kr_GW at 900 eV": 12.81}, "error_in_%": {"Ne and Kr at 400 eV": 3.7, "Ne_GW and Kr_GW at 900 eV": 2.6}}, {"distance_Å": 1.6, "all_electrons_eV": 8.98, "VASP_eV": {"Ne and Kr at 400 eV": 9.22, "Ne_GW and Kr_GW at 900 eV": 9.197}, "error_in_%": {"Ne and Kr at 400 eV": 2.7, "Ne_GW and Kr_GW at 900 eV": 2.4}}, {"distance_Å": 1.8, "all_electrons_eV": 4.496, "VASP_eV": {"Ne and Kr at 400 eV": 4.559, "Ne_GW and Kr_GW at 900 eV": 4.549}, "error_in_%": {"Ne and Kr at 400 eV": 1.4, "Ne_GW and Kr_GW at 900 eV": 1.2}}, {"distance_Å": 2.0, "all_electrons_eV": 2.174, "VASP_eV": {"Ne and Kr at 400 eV": 2.192, "Ne_GW and Kr_GW at 900 eV": 2.187}}]}, "run_times": ["a free atom's levels in PySCF, in r²SCAN and then Hartree–Fock, to choose its frozen core, 2 runs (1 atoms): 2 to 3 s each on 16 vCPUs (AMD EPYC, Intel Xeon).", "all-electron runs of a free atom in PySCF: a search of its configurations in r²SCAN, and then LDA, PBE0, ωB97M-V, Hartree–Fock, MP2 and CCSD(T), 2 runs (1 atoms): 5 to 20 s each on 16 vCPUs (AMD EPYC, Intel Xeon).", "all-electron runs of the pair at each distance in PySCF: a search of its configurations in r²SCAN, and then LDA, PBE0, ωB97M-V, Hartree–Fock, MP2 and CCSD(T) (2 atoms): 2,287 s on 32 vCPUs (AMD EPYC).", "a search of the pair's configurations, in all-electron Hartree–Fock in PySCF (2 atoms): 125 s on 16 vCPUs (Intel Xeon).", "all-electron r²SCAN single points without spin in PySCF, of the pair and its atoms (2 atoms): 41 s on 16 vCPUs (AMD EPYC)."]}